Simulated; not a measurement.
{"formula": "Li5PuO5", "space_group": "C2/m", "property": "altermagnetism and spin splitting", "method": {"name": "r²SCAN+U (U = 1 eV on Pu)", "program": "dft", "known_error": "Its classing of a given order agreed with a second analysis for all 137 antiferromagnets in our tests, so it is as sure as the calculated order and structure."}, "notes": ["The values leave out spin–orbit coupling.", "The remaining notes are on the crystal's structure and ground state.", "The moments on plutonium are the spins alone, without the orbital moment, which opposes the spin and is usually as large or larger. The real moments on plutonium, and their order, may be quite different, or they may vanish.", "r²SCAN+U can choose the wrong magnetic order, or give one to a crystal that really has none."], "values": {"is_altermagnet": false, "largest_spin_moment_within_a_sphere_μB": 2.72}, "structure": {"cell": {"a": 9.925, "b": 4.321, "c": 6.008, "beta": 111.01}, "sites": [["Li", "2a", 0, 0, 0], ["Li", "4i", 0.2859, 0, 0.159], ["Li", "4i", 0.313, 0, 0.6382], ["Pu", "2c", 0, 0, 0.5], ["O", "2d", 0, 0.5, 0.5], ["O", "4i", 0.149, 0, 0.3183], ["O", "4i", 0.1707, 0, 0.824]], "relaxed_in": "r²SCAN+U (U = 1 eV on Pu)", "starting_structure": "a calculated one from the Alexandria database"}, "ground_state": {"method": "r²SCAN+U", "program": "dft", "energy_above_hull_meV_per_atom": 18, "magnetic_order": "antiferromagnetic"}, "notes_on_the_results": {"notes": ["In the calculated order, spins are opposed in all of the Pu–Pu pairs at 4.32 Å and in half at 5.41 Å. The real crystal's pattern can be another.", "It isn't an altermagnet, since a translation takes one spin's atoms to the other's, which makes the two spins' bands the same at every k-point. None of the orders that were searched is one."]}}